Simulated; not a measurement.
{"formula": "Ag6TaVSe8", "space_group": "P-4m2", "property": "spin–orbit splittings at the band edges", "method": {"name": "r²SCAN with spin–orbit coupling", "program": "dft", "known_error": "In our tests on 11 semiconductors with no atom heavier than tellurium, r²SCAN's split-off energies were typically 5% under the measured ones (in Carrier and Wei, arXiv:cond-mat/0403409), while its gaps are usually too narrow, and its spin splittings have had only one test against measurement (Sakano et al., arXiv:1205.3005)."}, "notes": ["The bands, and so the gap, were made self-consistent with spin–orbit coupling, with no atom moved.", "The remaining notes are on the crystal's structure and ground state.", "r²SCAN+rVV10 puts Cu's and Ag's filled d levels too high, so such a compound's gap is typically 0.6 to 1.1 eV too narrow, and can close."], "caution": "Some of these results are doubtful; see the notes after them.", "values": {"r²SCAN_gap_without_the_coupling_eV": 0.9, "r²SCAN_gap_with_the_coupling_eV": 0.88, "valence_top_at": "Z", "conduction_bottom_at": "M", "valence_split_off_energy_eV": 0.063, "valence_spin_splitting_meV": 0, "valence_spin_splitting_coefficient_α_eV_Å": 0.05, "conduction_spin_splitting_meV": 0, "conduction_spin_splitting_coefficient_α_eV_Å": "under 0.05"}, "structure": {"cell": {"a": 8.651, "c": 6.121}, "sites": [["Ag", "1a", 0, 0, 0], ["Ag", "1b", 0.5, 0.5, 0], ["Ag", "4i", 0.2489, 0.2489, 0.5], ["Ta", "1c", 0.5, 0.5, 0.5], ["V", "1d", 0, 0, 0.5], ["Se", "4j", 0.2249, 0, 0.2743], ["Se", "4k", 0.2661, 0.5, 0.2669]], "relaxed_in": "r²SCAN+rVV10", "starting_structure": "a guess, made by putting other elements into another crystal's structure, and relaxing or resizing it with learned potentials"}, "ground_state": {"method": "r²SCAN+rVV10", "program": "dft", "energy_above_hull_meV_per_atom": 44, "magnetic_order": "none"}, "notes_on_the_results": {"notes": ["r²SCAN's gap with the coupling, 0.88 eV, is well under HSE06's with spin–orbit coupling, 1.64, which can make the spin splittings many times too large.", "Without the coupling, the valence edge at Z has three levels within 6.0 meV. With it, the second pair of levels there lies 3.7 meV lower than the first, and the third 65 meV lower. That fits one threefold level which the crystal field has split, with a split-off energy of 63 meV, though the levels' orbitals weren't examined.", "Without the coupling, the conduction edge isn't a threefold level that lies clear of the other bands, so it gets no split-off energy.", "Spins at the valence edge: the band's two branches lie within 1 meV of each other. Near Z they part by 2αk, with a linear coefficient α of 0.05 eV Å across [0 0 1] and next to nothing along it. The two branches carry next to no spin.", "Spins at the conduction edge: the band's two branches lie within 1 meV of each other. Near M they have no splitting that is linear in k, or one with a coefficient under 0.05 eV Å. The fit gives about 0.010, which is too small to be resolved here."]}, "run_times": {"this_property": ["r²SCAN single point, 2 runs (16 atoms): 25 s (24 k-points) and 37 s (90 k-points) on 4 vCPUs (AMD EPYC).", "r²SCAN single point with band energies, 2 runs (16 atoms, 54 k-points): 18 s (bands at 29 k-points) and 29 s (bands at 58 k-points) on 16 vCPUs (AMD EPYC).", "r²SCAN single point with band energies (16 atoms, 54 k-points, bands at 7 k-points): 37 s on 4 vCPUs (AMD EPYC).", "r²SCAN+SOC single point with band energies (16 atoms, 54 k-points, with a search for the band edges over many further k-points): 2.4 min on 16 vCPUs (AMD EPYC).", "Together these used 57 vCPU-minutes."]}}